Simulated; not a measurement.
{"formula": "La3Ni7Ag2", "space_group": "R-3m", "property": "relaxed structure and formation energy", "method": {"name": "r²SCAN", "program": "dft", "known_error": "On alloys and other crystals with few anions or none in our tests, it missed measured formation enthalpies by 0.05 eV per atom and volumes by 1.5% on average. Its competing phases and elements may have used any of our builds. Put on one zero, their energies agreed within 0.13 meV per atom in nine of ten, but about one magnetic run in fifty ended in another state."}, "notes": ["A learned potential took the relaxation's first steps, and DFT finished it. No distortion of lower symmetry was looked for, except any that an order of spins or orbitals brings, so the crystal may be unstable against one.", "The hull is built from a list of measured and predicted phases of these elements, in the same method. Most of those were relaxed by a learned potential and then loosely by DFT, which in a few left the potential's cell as it was.", "In our tests the cohesive energies of 22 transition metals missed by 0.4 eV per atom on average, and a compound carries its elements' errors in proportion.", "The states at the Fermi level are averaged over about 0.1 eV.", "A label such as La1 counts that element's sites, in the structure's order.", "The formation energy is relative to double hcp La, ferromagnetic fcc Ni and fcc Ag.", "Our list of phases has no other structure of this formula, so none was compared."], "values": {"formation_energy_eV_per_atom": -0.188, "energy_above_hull_meV_per_atom": 80, "cohesive_energy_eV_per_atom": 4.36, "band_gap_eV": 0.0, "states_at_fermi_level_per_eV_per_atom": 0.6, "unenhanced_sommerfeld_coefficient_mJ_per_K2_per_mol_of_atoms": 1.41, "density_g_per_cm3": 8.78, "volume_Å3_per_atom": 16.44, "magnetic_order": "none", "dimensions_of_bonding": 3, "is_polar": false, "nearest_neighbours_Å": {"Ni–Ni": 2.51, "Ni–Ag": 2.65, "La–Ni": 2.91, "La–Ag": 3.0}, "neighbours": {"La1": "6 Ag at 3.00 Å, 12 Ni at 3.40 Å and 2 La at 3.49 Å", "La2": "12 Ni (6 at 2.91, 3 at 3.09 and 3 at 3.13 Å) and 4 La (3 at 3.33 and 1 at 3.49 Å)", "Ni1": "6 Ni at 2.51 Å and 6 La at 3.09 Å [icosahedron]", "Ni2": "5 Ni (1 at 2.51, 2 at 2.58 and 2 at 2.61 Å), 2 Ag at 2.65 and 2.66 Å and 5 La (2 at 2.91, 1 at 3.13 and 2 at 3.40 Å) [icosahedron]", "Ag": "6 Ni (3 at 2.65 and 3 at 2.66 Å), 3 La at 3.00 Å and 3 Ag at 3.00 Å"}, "lowest_mixture_of_other_formulas": [{"formula": "La2Ni7", "space_group": "P6_3/mmc", "share_of_atoms": 0.75, "formation_energy_eV_per_atom": -0.257, "structure_is_from": "the Materials Project"}, {"formula": "LaAg2", "space_group": "Imma", "share_of_atoms": 0.25, "formation_energy_eV_per_atom": -0.3, "structure_is_from": "the Materials Project"}], "energy_above_that_mixture_meV_per_atom": 80}, "structure": {"cell": {"a": 5.197, "c": 25.299}, "sites": [["La", "3a", 0, 0, 0], ["La", "6c", 0, 0, 0.1381], ["Ni", "3b", 0, 0, 0.5], ["Ni", "18h", 0.1657, 0.8343, 0.42], ["Ag", "6c", 0, 0, 0.3329]], "relaxed_in": "r²SCAN", "before_relaxation": {"source": "a calculated one from the Alexandria database", "space_group": "R-3m", "cell": {"a": 5.244, "c": 25.548}, "sites": [["La", "3a", 0, 0, 0], ["La", "6c", 0, 0, 0.1384], ["Ni", "3b", 0, 0, 0.5], ["Ni", "18h", 0.1662, 0.8338, 0.4203], ["Ag", "6c", 0, 0, 0.3331]]}}, "notes_on_the_results": {"notes": ["No lower state came from starting with parallel spins."]}, "run_times": {"relaxation_and_ground_state": ["The learned potential PET-OMat, first guess at the structure, which DFT may not use (12 atoms): 6 s on 4 vCPUs (AMD EPYC).", "r²SCAN single point, 5 runs (12 atoms): from 18 s (49 k-points, spin-polarised) to 40 s (196 k-points, spin-polarised, light settings) on 4 vCPUs (Intel Xeon), summing to 2.3 min.", "r²SCAN relaxation (12 atoms, 196 k-points, 4 steps): 16 s on 16 vCPUs (AMD EPYC).", "r²SCAN single point with band energies (12 atoms, 256 k-points, bands at 150 k-points): 25 s on 16 vCPUs (Intel Xeon).", "Together these used 20 vCPU-minutes."]}}